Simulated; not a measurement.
{"material": "amorphous SiO₂/largely crystalline HfO₂ with an oxide layer of 75% Ba and 25% Po", "family": "dipole layers between amorphous silica and largely crystalline hafnia", "design": {"dopant": "Ba", "codopant": "Po", "share": 25}, "added_cations_1e14_per_cm2": {"Ba": 5.44, "Po": 1.81}, "method": "Learned potentials made this structure. NEP89 quenched the two films, and PET-MAD relaxed them, and then, with every mass set to 25 u, melted the middle of the stack at 5000 K, held it at 3200 K for 4.5 ps, cooled it to 1400 K in 9 ps and then to 100 K, and relaxed it. r²SCAN at 500 eV (PAW, Γ point, dipole correction) then relaxed it for up to 12 steps, towards 0.12 eV/Å. Atoms tagged 0 stayed where the potentials put them, and those tagged 2 moved as one body. The undoped stacks' and crystalline oxides' values were calculated beforehand in the DFT code, with the same PAW files. A threshold shift is the vacuum step of a blank, which is the same stack with a layer of HfO₂, less this stack's.", "check_against_measurements": "This method missed its check: for six elements, differences between mean shifts were 0.32 V off, where 0.25 was allowed and predicting no change gives 0.44. That supports a large change's direction, and not its size. The other quantities are unchecked. No measured shift was compared for Ba. No measured shift was compared for Po.", "limits": "There is no silicon channel, gate metal or fixed charge, and the layer was put at the interface by hand. The potentials have no explicit long-range electrostatics. PET-MAD's energies favour large dipoles more than r²SCAN's do, so it probably exaggerates differences between layers. The slab's free faces can set its gap. The melt's height is fixed by an assumed volume for each oxide, which the added thickness mostly repeats.", "note": "This is one small glass. Its step scatters from glass to glass by 0.6 to 1.2 V, depending on the layer, so only the mean of many is a prediction. A state's shares are as the DFT code divides it among the atoms, and another division would give other shares.", "zero_of_the_shifts": "The blank only adds HfO₂ to HfO₂, which should shift nothing, yet its vacuum step lies 0.26 ± 0.05 V from that of the stack with no layer, for an unknown cause. So the zero of these shifts is unsure by about that much, and those from the blank were mostly more negative than the measured ones.", "threshold_shift_of_all_cells_V": {"mean": -1.208, "standard_error": 0.083, "cells": 128, "mean_from_the_stack_with_no_layer": -0.944}, "r2SCAN": {"vacuum_step_hafnia_less_silica_eV": 0.886, "slab_gap_eV": 3.161, "highest_filled_state_shares": {"O": 0.94, "Si": 0.03, "Hf": 0.01, "Ba": 0.03, "Po": 0.0}, "lowest_empty_state_shares": {"O": 0.55, "Si": 0.11, "Hf": 0.0, "Ba": 0.04, "Po": 0.29}, "threshold_shift_V": -2.43, "largest_force_left_eV_per_angstrom": 0.088, "dopants": {"Ba": {"effective_coordination_number": 4.89, "oxygen_bond_angstrom": 2.651, "share_of_its_oxygens_on_Si": 0.64, "share_of_its_oxygens_on_Hf": 0.52}, "Po": {"effective_coordination_number": 4.41, "oxygen_bond_angstrom": 2.153, "share_of_its_oxygens_on_Si": 0.3, "share_of_its_oxygens_on_Hf": 0.7}}, "Si_O_Si_bridges": 41, "oxygens_on_one_Si": 14, "O_O_bonds": 0}, "structure_from_the_learned_potentials": {"cell_angstrom": [10.5, 10.5, 30.0], "elements": "O Si Si Si O O O Si O O O O O O O Si O O Si Si O O Si O O Si O O Si O Si O Si O Si O O O Si O O O O O Si Si O O O Si O O O O Si O O Si O O O O O Si O Si O Si Si Si O O O O O Hf O Hf O O Hf Hf Hf Hf Hf O O O Hf O O O O Hf O Hf O O O O O O O O O O O O O Hf O Hf Hf O Hf Hf O O O O Hf Hf O O O Hf O O Hf O Hf Hf Hf O O O Hf O O O O Hf O O O O O Ba Po Ba O Ba O O Po O O Ba O Ba O Ba", "tags": "111010100110101011000100100011101000011111101111011010101000010100111010111121111111212121222221221212221222122122211111211122211122221122122121111111111111111111", "positions_angstrom": [[0.298, 5.978, 15.808], [6.743, 2.297, 14.211], [2.682, 4.397, 12.561], [6.634, 8.382, 7.592], [6.811, 0.85, 14.942], [3.826, 2.789, 8.907], [6.954, 9.292, 11.772], [9.465, 2.589, 8.359], [0.504, 2.255, 7.896], [2.791, 3.062, 13.45], [3.92, 5.396, 12.956], [0.215, 10.23, 7.853], [0.669, 8.344, 10.464], [9.564, 5.928, 6.172], [5.225, 2.434, 13.605], [0.152, 10.073, 6.218], [1.375, 5.251, 12.799], [9.719, 3.885, 12.484], [8.408, 1.641, 5.923], [4.251, 2.934, 7.367], [5.741, 6.997, 7.594], [2.939, 7.501, 11.541], [5.97, 5.375, 7.514], [7.142, 5.053, 6.451], [8.858, 10.343, 10.2], [5.689, 0.572, 6.185], [8.088, 7.968, 7.048], [10.138, 7.206, 8.483], [9.865, 1.01, 10.64], [5.434, 3.576, 10.902], [6.059, 5.03, 10.541], [8.391, 1.663, 7.557], [3.995, 2.949, 10.519], [6.766, 9.087, 9.034], [2.854, 0.858, 6.23], [1.548, 0.157, 5.558], [4.211, 0.313, 5.515], [0.925, 0.798, 10.069], [10.0, 7.35, 10.122], [8.477, 7.759, 10.42], [4.833, 6.137, 10.554], [0.791, 8.397, 14.615], [2.825, 4.028, 10.961], [4.683, 4.481, 7.068], [10.263, 7.176, 14.924], [4.222, 6.721, 12.004], [6.957, 3.516, 15.214], [9.324, 2.368, 9.936], [3.076, 2.492, 6.305], [6.652, 0.558, 16.554], [10.249, 5.882, 10.817], [6.43, 4.784, 8.95], [5.232, 7.651, 12.802], [9.149, 4.119, 7.963], [7.701, 9.209, 10.385], [2.651, 0.53, 7.841], [7.101, 5.56, 11.645], [9.586, 7.378, 6.949], [9.504, 0.503, 5.524], [8.792, 3.213, 5.524], [6.974, 1.133, 5.334], [3.794, 1.65, 11.471], [6.045, 9.573, 6.679], [3.822, 1.772, 13.159], [5.433, 1.809, 7.221], [8.686, 4.574, 6.469], [10.068, 1.226, 12.212], [9.387, 2.438, 13.167], [10.324, 5.36, 12.378], [1.196, 0.878, 8.474], [5.159, 6.784, 17.043], [10.424, 8.464, 6.052], [8.49, 2.488, 20.981], [3.104, 2.577, 18.94], [1.4, 2.55, 20.988], [8.346, 6.461, 19.397], [10.184, 1.188, 22.851], [3.057, 3.779, 20.508], [4.952, 7.85, 20.934], [10.117, 5.221, 18.919], [4.971, 1.349, 19.208], [10.203, 3.806, 20.481], [10.151, 9.234, 20.484], [6.681, 9.227, 20.539], [6.684, 4.966, 24.239], [1.392, 5.057, 20.686], [4.935, 8.918, 24.604], [4.922, 2.815, 20.925], [4.935, 7.55, 23.133], [6.357, 5.515, 19.71], [3.18, 3.716, 22.653], [6.684, 6.434, 22.845], [10.187, 3.716, 22.656], [10.183, 4.965, 24.242], [3.182, 1.187, 22.848], [8.422, 1.214, 19.228], [4.931, 3.669, 24.604], [1.436, 8.915, 24.605], [6.814, 7.943, 18.913], [10.183, 6.435, 22.849], [4.93, 10.448, 20.827], [1.436, 3.668, 24.616], [1.433, 0.858, 24.666], [8.434, 0.862, 24.665], [3.355, 0.106, 18.896], [8.43, 6.113, 24.663], [6.691, 3.714, 22.656], [4.935, 0.86, 24.658], [8.534, 4.984, 20.8], [4.934, 2.3, 23.132], [6.691, 8.964, 22.65], [1.438, 1.161, 18.908], [1.433, 7.55, 23.131], [1.433, 6.112, 24.663], [8.434, 7.552, 23.131], [4.93, 6.817, 19.029], [6.758, 2.661, 19.018], [10.067, 7.764, 19.056], [10.054, 10.485, 18.841], [1.446, 7.766, 20.906], [10.184, 10.212, 24.236], [3.245, 9.284, 20.477], [1.433, 10.289, 20.537], [7.977, 6.058, 17.472], [3.186, 6.436, 22.849], [6.686, 10.215, 24.235], [10.186, 8.964, 22.649], [8.446, 10.325, 20.792], [6.828, 3.828, 20.586], [8.384, 7.811, 21.021], [1.433, 2.303, 23.14], [8.436, 2.304, 23.138], [3.183, 10.211, 24.235], [8.439, 3.67, 24.615], [8.048, 1.136, 17.178], [6.558, 6.559, 14.745], [3.183, 4.964, 24.24], [6.688, 1.186, 22.846], [6.645, 0.129, 19.086], [4.936, 6.112, 24.666], [8.437, 8.918, 24.606], [7.049, 7.488, 16.493], [3.183, 8.963, 22.648], [6.521, 9.434, 16.522], [3.624, 5.321, 19.357], [9.911, 2.224, 14.63], [9.714, 6.48, 13.388], [2.483, 6.961, 9.247], [7.247, 7.324, 12.953], [4.799, 4.641, 15.63], [10.175, 2.523, 18.9], [1.683, 9.51, 12.524], [1.53, 0.722, 17.046], [7.785, 2.249, 12.961], [1.321, 6.524, 19.171], [8.84, 7.906, 15.404], [3.358, 0.453, 13.866], [9.327, 3.995, 16.519], [3.27, 8.044, 18.863], [3.496, 9.748, 16.37], [5.253, 1.205, 17.114], [9.95, 10.421, 15.902]]}, "structure_after_r2SCAN": {"cell_angstrom": [10.5, 10.5, 30.0], "elements": "O Si Si Si O O O Si O O O O O O O Si O O Si Si O O Si O O Si O O Si O Si O Si O Si O O O Si O O O O O Si Si O O O Si O O O O Si O O Si O O O O O Si O Si O Si Si Si O O O O O Hf O Hf O O Hf Hf Hf Hf Hf O O O Hf O O O O Hf O Hf O O O O O O O O O O O O O Hf O Hf Hf O Hf Hf O O O O Hf Hf O O O Hf O O Hf O Hf Hf Hf O O O Hf O O O O Hf O O O O O Ba Po Ba O Ba O O Po O O Ba O Ba O Ba", "tags": "111010100110101011000100100011101000011111101111011010101000010100111010111121111111212121222221221212221222122122211111211122211122221122122121111111111111111111", "positions_angstrom": [[0.122, 5.897, 15.716], [6.729, 2.169, 14.158], [2.648, 4.353, 12.557], [6.634, 8.382, 7.592], [6.761, 0.725, 14.885], [3.826, 2.789, 8.907], [6.989, 9.268, 11.802], [9.465, 2.589, 8.359], [0.504, 2.255, 7.896], [2.765, 3.002, 13.418], [3.884, 5.346, 12.964], [0.215, 10.23, 7.853], [0.628, 8.268, 10.505], [9.564, 5.928, 6.172], [5.202, 2.359, 13.576], [0.152, 10.073, 6.218], [1.312, 5.174, 12.76], [9.672, 3.785, 12.423], [8.408, 1.641, 5.923], [4.251, 2.934, 7.367], [5.741, 6.997, 7.594], [2.886, 7.418, 11.567], [5.97, 5.375, 7.514], [7.142, 5.053, 6.451], [8.866, 10.287, 10.167], [5.689, 0.572, 6.185], [8.088, 7.968, 7.048], [10.138, 7.206, 8.483], [9.86, 0.956, 10.62], [5.433, 3.546, 10.891], [6.055, 5.008, 10.552], [8.391, 1.663, 7.557], [3.994, 2.926, 10.521], [6.766, 9.087, 9.034], [2.854, 0.858, 6.23], [1.548, 0.157, 5.558], [4.211, 0.313, 5.515], [0.932, 0.767, 10.061], [9.957, 7.298, 10.123], [8.438, 7.702, 10.4], [4.811, 6.097, 10.572], [0.63, 8.303, 14.51], [2.814, 4.004, 10.947], [4.683, 4.481, 7.068], [10.11, 7.081, 14.817], [4.196, 6.679, 12.026], [6.991, 3.383, 15.152], [9.328, 2.327, 9.926], [3.076, 2.492, 6.305], [6.589, 0.418, 16.495], [10.221, 5.794, 10.747], [6.43, 4.784, 8.95], [5.194, 7.64, 12.785], [9.149, 4.119, 7.963], [7.692, 9.17, 10.404], [2.651, 0.53, 7.841], [7.092, 5.531, 11.654], [9.586, 7.378, 6.949], [9.504, 0.503, 5.524], [8.792, 3.213, 5.524], [6.974, 1.133, 5.334], [3.779, 1.61, 11.437], [6.045, 9.573, 6.679], [3.796, 1.708, 13.127], [5.433, 1.809, 7.221], [8.686, 4.574, 6.469], [10.064, 1.148, 12.19], [9.355, 2.345, 13.135], [10.263, 5.262, 12.311], [1.196, 0.878, 8.474], [5.088, 6.611, 17.008], [10.424, 8.464, 6.052], [8.44, 2.302, 20.92], [3.055, 2.399, 18.886], [1.353, 2.349, 20.916], [8.315, 6.268, 19.342], [10.135, 0.978, 22.797], [3.001, 3.581, 20.467], [4.91, 7.644, 20.869], [10.065, 5.042, 18.886], [4.927, 1.169, 19.182], [10.151, 3.623, 20.434], [10.098, 9.037, 20.436], [6.637, 9.034, 20.487], [6.635, 4.757, 24.186], [1.344, 4.866, 20.644], [4.886, 8.709, 24.55], [4.874, 2.619, 20.863], [4.886, 7.341, 23.08], [6.323, 5.312, 19.614], [3.13, 3.507, 22.6], [6.635, 6.225, 22.791], [10.138, 3.506, 22.603], [10.134, 4.756, 24.189], [3.133, 0.978, 22.795], [8.375, 1.026, 19.189], [4.882, 3.46, 24.55], [1.387, 8.706, 24.552], [6.761, 7.764, 18.821], [10.134, 6.226, 22.796], [4.886, 10.256, 20.786], [1.387, 3.459, 24.562], [1.384, 0.648, 24.612], [8.385, 0.652, 24.611], [3.312, -0.076, 18.86], [8.381, 5.904, 24.609], [6.642, 3.504, 22.603], [4.886, 0.65, 24.604], [8.476, 4.804, 20.76], [4.885, 2.091, 23.079], [6.642, 8.754, 22.597], [1.39, 0.979, 18.885], [1.384, 7.34, 23.077], [1.384, 5.902, 24.61], [8.385, 7.343, 23.078], [4.87, 6.614, 19.012], [6.716, 2.476, 18.973], [10.035, 7.574, 19.012], [10.006, 10.3, 18.794], [1.404, 7.568, 20.863], [10.135, 10.003, 24.183], [3.196, 9.094, 20.439], [1.384, 10.088, 20.49], [7.957, 5.921, 17.384], [3.136, 6.226, 22.795], [6.637, 10.006, 24.182], [10.137, 8.755, 22.596], [8.392, 10.137, 20.74], [6.783, 3.642, 20.54], [8.323, 7.616, 20.951], [1.384, 2.093, 23.086], [8.387, 2.095, 23.084], [3.134, 10.002, 24.182], [8.39, 3.46, 24.561], [7.991, 0.966, 17.124], [6.444, 6.407, 14.72], [3.134, 4.755, 24.187], [6.638, 0.977, 22.792], [6.593, -0.06, 19.028], [4.886, 5.903, 24.612], [8.388, 8.709, 24.553], [6.938, 7.345, 16.507], [3.134, 8.754, 22.595], [6.417, 9.298, 16.444], [3.563, 5.142, 19.328], [9.881, 2.137, 14.594], [9.597, 6.392, 13.27], [2.392, 6.698, 9.352], [7.193, 7.259, 13.029], [4.826, 4.43, 15.656], [10.126, 2.342, 18.843], [1.65, 9.45, 12.534], [1.487, 0.569, 17.009], [7.761, 2.123, 12.9], [1.29, 6.335, 19.153], [8.663, 7.801, 15.237], [3.328, 0.387, 13.824], [9.3, 3.837, 16.527], [3.203, 7.847, 18.822], [3.464, 9.594, 16.382], [5.203, 1.076, 17.064], [9.915, 10.31, 15.88]]}, "run_times": ["melt and quench of 2 cells with the learned potential PET-MAD, 64 runs (162 atoms): 1,970 to 12,846 s each on 4 vCPUs (AMD EPYC, Intel Xeon).", "r²SCAN relaxation, 128 runs (162 atoms): 371 to 2,532 s each on 16 vCPUs (AMD EPYC, Intel Xeon).", "HSE06 single point, 4 runs (162 atoms): 584 to 1,464 s each on 16 vCPUs (AMD EPYC, Intel Xeon)."]}